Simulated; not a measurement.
{"material": "amorphous SiO₂/largely crystalline HfO₂ with an oxide layer of 75% Al and 25% Te", "family": "dipole layers between amorphous silica and largely crystalline hafnia", "design": {"dopant": "Al", "codopant": "Te", "share": 25}, "added_cations_1e14_per_cm2": {"Al": 5.44, "Te": 1.81}, "method": "Learned potentials made this structure. NEP89 quenched the two films, and PET-MAD relaxed them, and then, with every mass set to 25 u, melted the middle of the stack at 5000 K, held it at 3200 K for 4.5 ps, cooled it to 1400 K in 9 ps and then to 100 K, and relaxed it. r²SCAN at 500 eV (PAW, Γ point, dipole correction) then relaxed it for up to 12 steps, towards 0.12 eV/Å. Atoms tagged 0 stayed where the potentials put them, and those tagged 2 moved as one body. The undoped stacks' and crystalline oxides' values were calculated beforehand in the DFT code, with the same PAW files. A threshold shift is the vacuum step of a blank, which is the same stack with a layer of HfO₂, less this stack's.", "check_against_measurements": "This method missed its check: for six elements, differences between mean shifts were 0.32 V off, where 0.25 was allowed and predicting no change gives 0.44. That supports a large change's direction, and not its size. The other quantities are unchecked. Measured with Al alone, in other stacks: +40 mV for each 10¹⁴/cm² (Suarez-Segovia et al., IEEE Electron Device Letters), and +0.12 V for 0.56 nm of its oxide (Zheng et al., IEEE Transactions on Electron Devices, 2022). No measured shift was compared for Te.", "limits": "There is no silicon channel, gate metal or fixed charge, and the layer was put at the interface by hand. The potentials have no explicit long-range electrostatics. PET-MAD's energies favour large dipoles more than r²SCAN's do, so it probably exaggerates differences between layers. The slab's free faces can set its gap. The melt's height is fixed by an assumed volume for each oxide, which the added thickness mostly repeats.", "note": "This is one small glass. Its step scatters from glass to glass by 0.6 to 1.2 V, depending on the layer, so only the mean of many is a prediction. A state's shares are as the DFT code divides it among the atoms, and another division would give other shares.", "zero_of_the_shifts": "The blank only adds HfO₂ to HfO₂, which should shift nothing, yet its vacuum step lies 0.26 ± 0.05 V from that of the stack with no layer, for an unknown cause. So the zero of these shifts is unsure by about that much, and those from the blank were mostly more negative than the measured ones. This layer's mean shift is negative from the blank and positive from the stack with no layer, so the calculation doesn't show which way it moves a threshold.", "threshold_shift_of_all_cells_V": {"mean": -0.056, "standard_error": 0.079, "cells": 127, "mean_from_the_stack_with_no_layer": 0.21}, "r2SCAN": {"vacuum_step_hafnia_less_silica_eV": -1.866, "slab_gap_eV": 4.128, "highest_filled_state_shares": {"O": 0.95, "Si": 0.03, "Hf": 0.01, "Al": 0.01, "Te": 0.0}, "lowest_empty_state_shares": {"O": 0.42, "Si": 0.0, "Hf": 0.53, "Al": 0.02, "Te": 0.03}, "threshold_shift_V": 0.164, "largest_force_left_eV_per_angstrom": 0.058, "dopants": {"Al": {"effective_coordination_number": 4.02, "oxygen_bond_angstrom": 1.773, "share_of_its_oxygens_on_Si": 0.26, "share_of_its_oxygens_on_Hf": 0.65}, "Te": {"effective_coordination_number": 2.96, "oxygen_bond_angstrom": 1.907, "share_of_its_oxygens_on_Si": 0.33, "share_of_its_oxygens_on_Hf": 0.33}}, "Si_O_Si_bridges": 42, "oxygens_on_one_Si": 12, "O_O_bonds": 0}, "structure_from_the_learned_potentials": {"cell_angstrom": [10.5, 10.5, 29.0], "elements": "O O O O O Si Si Si Si O Si Si O O O O O O O O Si Si O O Si Si O O O O Si O O Si Si O O Si O O Si Si Si Si O Si O O O O O O Si Si O O O Si O O O O O Si O O O O O Si O O Hf O Hf Hf Hf Hf O O O O O O O O O O O Hf O O O O O O O O O O O O O O Hf Hf Hf O O O O O Hf Hf Hf O O O O O Hf Hf Hf Hf Hf Hf O Hf O Hf Hf O O O O O Hf Hf O O Hf O O O O O O Al O O O O O Al Al O Te O Te Al O O O Al Al", "tags": "011010011110010011100101011000111100001111111011100001110000000000111001221111211121211221222121121212211212212121211212122122221122111121222112111111111111111111111", "positions_angstrom": [[1.5, 6.109, 8.733], [1.568, 10.16, 11.852], [6.598, 9.202, 13.862], [9.453, 1.032, 5.406], [8.996, 9.741, 12.369], [4.208, 8.184, 6.411], [9.647, 2.476, 6.201], [10.262, 5.118, 13.709], [8.063, 8.678, 13.292], [3.852, 9.293, 10.621], [7.449, 4.165, 9.707], [3.072, 6.487, 8.6], [7.533, 4.379, 8.102], [9.313, 4.847, 12.424], [8.498, 3.562, 5.788], [2.8, 2.696, 7.725], [2.06, 1.412, 9.931], [10.425, 1.531, 11.718], [5.418, 7.47, 11.665], [9.347, 2.106, 7.764], [7.524, 4.675, 6.516], [9.957, 4.59, 10.918], [7.769, 8.031, 7.845], [2.4, 2.14, 12.415], [6.704, 9.218, 7.875], [0.158, 6.905, 9.126], [7.848, 7.366, 12.334], [3.265, 4.152, 5.641], [8.193, 6.123, 6.132], [9.105, 8.671, 5.605], [1.531, 1.219, 11.47], [5.638, 2.836, 12.763], [9.022, 0.393, 9.915], [6.346, 2.056, 11.539], [9.963, 10.041, 5.918], [0.976, 9.902, 5.398], [5.645, 8.907, 6.69], [2.952, 1.328, 8.59], [5.581, 0.673, 11.19], [7.661, 2.988, 15.636], [6.65, 6.408, 11.769], [3.91, 7.761, 11.147], [9.065, 0.702, 11.503], [5.0, 4.252, 13.251], [9.713, 5.857, 9.911], [2.338, 2.895, 6.169], [7.817, 1.572, 12.03], [3.68, 6.625, 10.059], [6.99, 5.576, 10.432], [3.351, 7.867, 7.764], [0.69, 3.065, 6.036], [9.98, 10.101, 7.54], [4.397, 5.188, 6.279], [4.986, 10.26, 10.007], [6.006, 9.204, 9.334], [3.099, 6.696, 15.092], [5.934, 4.643, 6.076], [2.359, 10.478, 6.013], [3.961, 5.355, 7.847], [3.424, 9.337, 5.591], [2.252, 0.192, 7.645], [2.692, 1.472, 5.419], [4.458, 0.77, 8.854], [8.807, 7.499, 6.738], [10.143, 7.243, 7.601], [4.354, 6.725, 5.664], [0.448, 8.04, 10.255], [8.871, 3.58, 10.245], [6.403, 3.01, 10.209], [9.003, 0.622, 8.321], [7.481, 0.161, 7.892], [2.757, 7.657, 12.267], [4.075, 5.075, 23.173], [5.225, 3.324, 23.598], [0.314, 6.661, 18.195], [8.194, 5.043, 19.46], [10.26, 9.136, 15.812], [0.932, 8.414, 12.169], [10.475, 3.334, 23.602], [1.286, 1.554, 18.28], [6.988, 10.411, 19.977], [6.976, 3.386, 19.885], [2.783, 3.331, 23.549], [9.508, 0.094, 19.474], [5.545, 5.075, 21.784], [7.165, 5.4, 17.492], [9.517, 3.381, 20.0], [5.544, 8.577, 21.781], [10.471, 10.332, 23.597], [5.663, 10.318, 18.393], [8.029, 10.331, 23.547], [8.071, 8.581, 21.59], [5.546, 1.578, 21.779], [1.764, 3.344, 20.015], [2.78, 10.328, 23.544], [4.286, 10.336, 19.902], [9.262, 2.306, 17.774], [2.824, 1.583, 21.589], [4.142, 3.173, 19.241], [2.822, 8.582, 21.585], [1.692, 10.08, 19.845], [5.222, 10.327, 23.594], [5.22, 6.825, 23.596], [6.796, 6.6, 19.845], [5.675, 6.907, 18.166], [1.41, 10.333, 22.071], [3.04, 1.555, 19.413], [8.073, 5.079, 21.592], [10.471, 6.83, 23.598], [4.897, 4.349, 14.888], [8.028, 6.834, 23.547], [8.906, 8.297, 14.595], [6.664, 3.327, 22.072], [8.184, 1.761, 19.478], [1.413, 3.334, 22.073], [4.248, 9.698, 15.288], [4.235, 6.804, 19.658], [8.075, 1.583, 21.591], [9.253, 0.317, 15.877], [8.032, 3.331, 23.549], [3.231, 4.903, 19.356], [4.073, 8.576, 23.17], [9.323, 8.58, 23.175], [8.463, 8.789, 19.442], [6.659, 6.827, 22.073], [9.326, 5.08, 23.176], [2.779, 6.832, 23.54], [4.078, 1.577, 23.173], [9.303, 6.921, 19.594], [0.344, 3.38, 18.521], [6.661, 10.328, 22.072], [0.294, 8.582, 21.785], [10.003, 8.763, 17.96], [9.665, 5.018, 17.997], [1.136, 8.848, 14.328], [1.021, 4.163, 13.906], [9.327, 1.582, 23.176], [3.138, 8.543, 19.616], [0.296, 1.586, 21.786], [2.824, 5.077, 21.587], [1.408, 6.831, 22.069], [4.228, 8.694, 17.811], [0.998, 4.246, 11.119], [0.294, 5.081, 21.783], [1.664, 4.991, 18.083], [3.612, 4.618, 12.577], [1.578, 9.752, 17.019], [2.047, 3.832, 12.496], [6.891, 8.646, 18.098], [5.557, 7.07, 15.821], [3.97, 0.803, 17.591], [6.181, 5.382, 12.944], [4.314, 5.468, 17.548], [4.249, 5.655, 15.823], [8.287, 1.593, 16.518], [7.025, 1.139, 17.712], [4.952, 8.24, 14.357], [9.358, 5.104, 15.099], [7.503, 4.836, 15.579], [3.282, 9.93, 16.731], [1.627, 7.115, 19.723], [0.54, 7.137, 16.26], [0.444, 6.6, 13.441], [0.546, 10.378, 18.49], [1.486, 7.142, 14.784]]}, "structure_after_r2SCAN": {"cell_angstrom": [10.5, 10.5, 29.0], "elements": "O O O O O Si Si Si Si O Si Si O O O O O O O O Si Si O O Si Si O O O O Si O O Si Si O O Si O O Si Si Si Si O Si O O O O O O Si Si O O O Si O O O O O Si O O O O O Si O O Hf O Hf Hf Hf Hf O O O O O O O O O O O Hf O O O O O O O O O O O O O O Hf Hf Hf O O O O O Hf Hf Hf O O O O O Hf Hf Hf Hf Hf Hf O Hf O Hf Hf O O O O O Hf Hf O O Hf O O O O O O Al O O O O O Al Al O Te O Te Al O O O Al Al", "tags": "011010011110010011100101011000111100001111111011100001110000000000111001221111211121211221222121121212211212212121211212122122221122111121222112111111111111111111111", "positions_angstrom": [[1.5, 6.109, 8.733], [1.695, 10.292, 11.762], [6.802, 9.468, 13.713], [9.453, 1.032, 5.406], [9.201, 9.787, 12.288], [4.208, 8.184, 6.411], [9.647, 2.476, 6.201], [10.473, 5.338, 13.688], [8.233, 8.805, 13.258], [3.94, 9.318, 10.663], [7.533, 4.243, 9.715], [3.072, 6.487, 8.6], [7.533, 4.379, 8.102], [9.468, 4.949, 12.476], [8.498, 3.562, 5.788], [2.8, 2.696, 7.725], [2.093, 1.54, 9.924], [10.495, 1.639, 11.72], [5.481, 7.461, 11.676], [9.347, 2.106, 7.764], [7.524, 4.675, 6.516], [10.063, 4.714, 10.946], [7.769, 8.031, 7.845], [2.458, 2.268, 12.428], [6.704, 9.218, 7.875], [0.21, 6.994, 9.107], [7.935, 7.456, 12.371], [3.265, 4.152, 5.641], [8.193, 6.123, 6.132], [9.105, 8.671, 5.605], [1.603, 1.356, 11.463], [5.709, 2.85, 12.819], [9.066, 0.46, 9.914], [6.423, 2.104, 11.573], [9.963, 10.041, 5.918], [0.976, 9.902, 5.398], [5.645, 8.907, 6.69], [2.952, 1.328, 8.59], [5.648, 0.741, 11.165], [7.885, 3.36, 15.444], [6.775, 6.474, 11.746], [3.973, 7.771, 11.142], [9.161, 0.785, 11.487], [5.152, 4.33, 13.229], [9.798, 6.044, 10.041], [2.338, 2.895, 6.169], [7.894, 1.596, 12.051], [3.718, 6.653, 10.044], [7.113, 5.698, 10.374], [3.351, 7.867, 7.764], [0.69, 3.065, 6.036], [9.98, 10.101, 7.54], [4.397, 5.188, 6.279], [5.036, 10.298, 10.012], [6.042, 9.222, 9.348], [3.352, 7.036, 14.938], [5.934, 4.643, 6.076], [2.359, 10.478, 6.013], [3.961, 5.355, 7.847], [3.424, 9.337, 5.591], [2.252, 0.192, 7.645], [2.692, 1.472, 5.419], [4.458, 0.77, 8.854], [8.807, 7.499, 6.738], [10.143, 7.243, 7.601], [4.354, 6.725, 5.664], [0.578, 8.219, 10.1], [8.984, 3.717, 10.242], [6.509, 3.101, 10.28], [9.003, 0.622, 8.321], [7.481, 0.161, 7.892], [2.788, 7.715, 12.23], [4.505, 5.537, 22.964], [5.655, 3.786, 23.389], [0.698, 7.097, 18.039], [8.587, 5.491, 19.268], [10.524, 9.485, 15.638], [0.998, 8.572, 12.022], [10.905, 3.796, 23.393], [1.683, 2.0, 18.072], [7.39, 10.859, 19.766], [7.391, 3.833, 19.684], [3.213, 3.794, 23.34], [9.904, 0.542, 19.239], [5.976, 5.538, 21.575], [7.522, 5.819, 17.293], [9.932, 3.794, 19.779], [5.975, 9.039, 21.573], [10.902, 10.795, 23.388], [6.057, 10.765, 18.182], [8.46, 10.793, 23.338], [8.502, 9.043, 21.381], [5.976, 2.041, 21.57], [2.163, 3.805, 19.8], [3.21, 10.791, 23.336], [4.696, 10.794, 19.706], [9.645, 2.761, 17.52], [3.254, 2.046, 21.38], [4.545, 3.65, 19.062], [3.253, 9.045, 21.376], [2.091, 10.536, 19.632], [5.652, 10.79, 23.385], [5.65, 7.288, 23.388], [7.206, 7.07, 19.628], [6.048, 7.352, 17.965], [1.841, 10.796, 21.862], [3.445, 2.03, 19.201], [8.504, 5.542, 21.383], [10.901, 7.292, 23.389], [5.05, 4.586, 14.843], [8.459, 7.296, 23.339], [9.071, 8.53, 14.592], [7.094, 3.79, 21.863], [8.595, 2.203, 19.256], [1.844, 3.796, 21.865], [4.54, 10.138, 15.103], [4.65, 7.284, 19.474], [8.505, 2.045, 21.382], [9.581, 0.703, 15.656], [8.462, 3.793, 23.34], [3.612, 5.372, 19.166], [4.503, 9.039, 22.961], [9.753, 9.043, 22.966], [8.838, 9.223, 19.233], [7.09, 7.29, 21.864], [9.756, 5.542, 22.967], [3.209, 7.295, 23.332], [4.508, 2.039, 22.964], [9.704, 7.375, 19.44], [0.739, 3.824, 18.29], [7.092, 10.791, 21.863], [0.725, 9.045, 21.576], [10.354, 9.174, 17.771], [10.044, 5.472, 17.839], [1.319, 9.126, 14.141], [1.252, 4.414, 13.899], [9.757, 2.045, 22.968], [3.542, 9.012, 19.413], [0.726, 2.048, 21.577], [3.254, 5.54, 21.378], [1.839, 7.294, 21.86], [4.606, 9.155, 17.602], [1.106, 4.357, 11.119], [0.725, 5.544, 21.574], [2.051, 5.445, 17.88], [3.789, 4.707, 12.506], [1.917, 10.174, 16.816], [2.202, 3.977, 12.464], [7.264, 9.085, 17.88], [5.804, 7.443, 15.57], [4.345, 1.257, 17.404], [6.394, 5.359, 12.854], [4.683, 5.908, 17.391], [4.516, 6.013, 15.668], [8.656, 2.015, 16.293], [7.424, 1.566, 17.513], [5.108, 8.634, 14.183], [9.62, 5.405, 15.1], [7.759, 5.2, 15.424], [3.618, 10.402, 16.551], [2.051, 7.553, 19.54], [0.856, 7.504, 16.104], [0.568, 6.832, 13.359], [0.943, 10.829, 18.271], [1.733, 7.445, 14.593]]}, "run_times": ["melt and quench of 2 cells with the learned potential PET-MAD, 64 runs (165 atoms): 1,908 to 4,987 s each on 4 vCPUs (AMD EPYC, Intel Xeon).", "r²SCAN relaxation, 128 runs (165 atoms): 108 to 736 s each on 16 vCPUs (AMD EPYC, Intel Xeon).", "HSE06 single point, 4 runs (165 atoms): 373 to 729 s each on 16 vCPUs (AMD EPYC, Intel Xeon)."]}